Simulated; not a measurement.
{"step": "COH* → CO* + H*", "face": "Al₃Ta(110)", "about": "Part of a network of reactions for the thermal atomic layer deposition of Al3Ta on itself. The slab was cut from the crystal at rev-vdW-DF2's lattice (a = 3.846, c = 8.550 Å), and is 8.1 Å thick, with its lowest 57% of atoms held and Al outermost. In rev-vdW-DF2 it had the lowest surface energy of 23 endings of 9 low-index faces that aren't polar, each in its smallest cell, at chemical potentials midway between those of the film's equilibria with its two neighbouring solids. In rev-vdW-DF2's tests of this slab with Cl, CO and an adatom, a finer k-mesh than the energies' moved an energy of adsorption by up to 0.01 eV (0.7%), a wider cell (where the site was the same) by 0.01 eV (0.6%), and more held layers by 0.04 eV (2.3%), where the percentages are of those energies' mean size.", "method": "Plane-wave PAW DFT in our DFT code. rev-vdW-DF2 made the structures and vibrations, from starts that learned potentials proposed, and r²SCAN+rVV10, optB88-vdW and RPBE are single points on those structures. optB88-vdW is close kin to rev-vdW-DF2, so their agreement shows little, and RPBE has no dispersion, so it binds large fragments too weakly. A star marks what is adsorbed. Each fragment is alone in its cell on a clean face, where a film that grows is crowded and rough. Energies are electronic, with no zero-point energy unless they say so. The slab is Al66Ta18, with its lowest 48 atoms held, in a cell of 1.40 nm² by 22.5 Å, with a dipole correction. Its k-mesh is 2×2 shifted for structures and 3×3 for energies, which are extrapolated from a Gaussian smearing of 0.2 eV. Each energy had a search for lower electronic states. rev-vdW-DF2's also tested for a magnet, and the other methods have spin only where it found one. Wavenumbers are with the slab held still, so by the reduced mass the stretch of a bond to one of its atoms is too low, by up to about half where that atom is much the lighter. Reactants and products are each at their lowest found, and apart, from runs that aren't among those timed here. Atoms count as bonded within 1.22 times the sum of their covalent radii plus 0.1 Å, and hollows of different stacking aren't told apart.", "search": "The learned potential PET-MAD began 18 scans and 40 guesses with the bonds half made, and refined the lowest, which it also tried at 24 other places. Another learned potential climbed from 32 copies of the lowest tops. DFT tried 3 of the lowest paths, and a lower one may exist. Moves between sites and conformers are taken to be faster than the step. One calculator jumped between all these structures, which is the likely cause of any warning on its trajectory's energy.", "known_errors": ["Against 15 barriers of small molecules on Ru, Rh, Ir and NiAl, derived from measurements (three are those of functionals that match molecular beams, one of them RPBE), the mean absolute error was 0.41 eV (46% of the mean size) in rev-vdW-DF2, 0.50 (55%) in r²SCAN+rVV10, 0.35 (39%) in optB88-vdW and 0.16 (18%) in RPBE. On average rev-vdW-DF2 put the 7 from the gas 0.56 eV (77%) too low, the 5 splittings on the surface 0.29 eV (31%) too low and the 3 recombinations 0.28 eV (22%) too high. In rev-vdW-DF2, 29 differences between them of over 0.2 eV (0.87 on average) were 58% off, and 86% had the right sign. So rev-vdW-DF2 missed our pass mark (0.2 eV and 25%, with differences under 50% off and 85% right in sign). RPBE met it. Trends between faces are barely tested. No measured case had a halogen, a precursor or a large ligand, or was on Mo or a silicide.", "A random 162 steps were searched again on PET-MAD alone, about three times as hard and from another seed. In rev-vdW-DF2 its top was over 0.1 eV lower (about 14% of a typical barrier) in 24, and that much higher in 11. Only 10 of the lower ones were converged saddles that lead to the products, and those were at most 0.5 eV lower.", "As a test of the program alone, VASP made r²SCAN+rVV10 single points on the same structures for 1099 steps of smaller fragments without spin. Its barriers differed from our DFT code's by a mean 0.004 eV (0.6% of their mean size), and by at most 0.03."], "outcome": "The top is a saddle that was converged on DFT's forces, with a negative curvature along its mode. DFT relaxations from its two sides gave the structures before and after it. Those could stop at 0.05 eV/Å, so either may be a shelf and no true minimum.", "top_above_the_reactants_eV": {"rev-vdW-DF2": 0.78, "r²SCAN+rVV10": 0.86, "optB88-vdW": 0.81, "RPBE": 0.81, "range": "0.08 eV, 10% of their mean size (0.08 eV without RPBE)"}, "reaction_energy_eV": {"rev-vdW-DF2": -0.53, "r²SCAN+rVV10": -0.52, "optB88-vdW": -0.56, "RPBE": -0.62, "range": "0.10 eV, 18% of their mean size (0.04 eV without RPBE)", "signs": "agree"}, "rates": {"about": "By transition-state theory, at kT/h over the highest in free energy of the top and the two sides, with no tunnelling, diffusion or count of equivalent paths. Where two fragments meet, a constant is per site, and is to be multiplied by both coverages. The adsorbate's atoms vibrate harmonically on a rigid slab, with imaginary modes and those under 50 cm⁻¹ raised to that, which understates the entropy of what is loosely bound.", "°C": [200, 300, 400], "forward": {"rev-vdW-DF2_zero_point_change_to_the_top_eV": -0.16, "rev-vdW-DF2_prefactor_over_the_top_at_300_°C_per_s": "9.5e+12", "log10_rate_constant_per_s": {"rev-vdW-DF2": [6.4, 7.6, 8.4], "r²SCAN+rVV10": [5.5, 6.8, 7.8], "optB88-vdW": [6.0, 7.3, 8.2], "RPBE": [6.0, 7.3, 8.2], "range": [0.9, 0.8, 0.6], "range_without_RPBE": [0.9, 0.8, 0.6]}}, "backward": {"rev-vdW-DF2_zero_point_change_to_the_top_eV": -0.05, "rev-vdW-DF2_prefactor_over_the_top_at_300_°C_per_s": "3.4e+12", "log10_rate_constant_per_s": {"rev-vdW-DF2": [-0.9, 1.5, 3.1], "r²SCAN+rVV10": [-1.7, 0.8, 2.6], "optB88-vdW": [-1.5, 1.0, 2.7], "RPBE": [-2.3, 0.3, 2.2], "range": [1.4, 1.2, 0.9], "range_without_RPBE": [0.8, 0.7, 0.5]}}}, "in_rev-vdW-DF2": {"apart": {"COH*": "C to 2 Al and 1 Ta", "CO*": "C to 1 Ta", "H*": "H to 2 Al"}, "along_the_path": {"before": {"eV_against_the_top_on_the_structures_mesh": -0.76, "parting_O2–H3_Å": 0.99, "bonded": "C to 2 Al and 1 Ta"}, "top": {"eV_against_the_top_on_the_structures_mesh": 0.0, "parting_O2–H3_Å": 1.33, "bonded": "C to 1 Al and 1 Ta; H to 1 Al"}, "after": {"eV_against_the_top_on_the_structures_mesh": -1.61, "parting_O2–H3_Å": 2.77, "bonded": "C to 1 Ta; H to 2 Al"}}, "at_the_top": {"bonds_to_the_slab_Å": {"C1–Ta(s)": [2.06], "C1–Al(s)": [2.09], "H3–Al(s)": [1.92]}, "own_bonds_Å": {"C1–O2": 1.26}, "bader_charge_e": -1.49, "bader_charges_e": {"C1": -0.34, "O2": -1.04, "H3": -0.11}, "work_function_eV": {"clean": 4.01, "with_it": 4.18}, "d_band_centre_of_the_bonded_atoms_when_clean_eV": 0.47, "largest_move_of_a_slab_atom_Å": 0.22, "wavenumbers_cm-1": "1351i 81 211 360 417 444 632 1193 1460", "structure_Å": "C1 0.00 0.00 0.68; O2 -0.25 0.43 1.84; H3 -0.15 1.75 1.73; Ta(s) 0.71 0.40 -1.22; Al(s) -0.65 -1.90 0.09; Al(s) -0.65 2.72 0.15"}}, "notes_on_the_results": {"doubts": ["The minimum just after the top lies 0.33 eV below the products apart, so the way back from there is that much higher."]}, "run_times": ["a search for a fragment's poses with the learned potential PET-MAD (87 atoms): 174 s on 16 vCPUs (AMD EPYC).", "a search for a step's saddles with the learned potential PET-MAD (87 atoms): 557 s on 16 vCPUs (Intel Xeon).", "rev-vdW-DF2 search for a saddle and its ends in our DFT code, with the learned potential PET-MAD choosing the steps (87 atoms): 794 s on 16 vCPUs (AMD EPYC).", "rev-vdW-DF2 relaxation of a slab in our DFT code (84 atoms): 35 s on 16 vCPUs (AMD EPYC).", "rev-vdW-DF2 single point on a slab in our DFT code, with a search for lower electronic states, 3 runs (84 to 87 atoms): 15 to 186 s each on 16 vCPUs (AMD EPYC).", "r²SCAN+rVV10 single point on a slab in our DFT code, with a search for lower electronic states, 2 runs (84 to 87 atoms): 89 to 113 s each on 16 vCPUs (AMD EPYC).", "optB88-vdW single point on a slab in our DFT code, with a search for lower electronic states, 2 runs (84 to 87 atoms): 40 to 43 s each on 16 vCPUs (AMD EPYC).", "RPBE single point on a slab in our DFT code, with a search for lower electronic states, 2 runs (84 to 87 atoms): 25 to 30 s each on 16 vCPUs (AMD EPYC).", "searches for saddles and their ends with a learned potential, and not DFT (87 atoms): 6 s on one shared H100.", "rev-vdW-DF2 force constants of an adsorbate by finite differences in our DFT code (87 atoms): 246 s on 16 vCPUs (AMD EPYC)."]}